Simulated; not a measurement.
{"formula": "Ba2BiAlSe5", "space_group": "Cmc2_1", "property": "orbital make-up of the electronic states", "method": {"name": "r²SCAN+rVV10, with Löwdin's projections of the states", "program": "our DFT code", "known_error": "In our tests on 61 crystals, our DFT code and VASP agreed within 0.05 eV on a centre and 1 point on a share nine times in ten, but another choice of orbitals often changes a share by 10 to 60% of itself, and typically moves a centre by 0.1 eV, or by 0.3 for an early metal's d and 0.7 for a metal's p."}, "notes": ["Our DFT code projects the states on free atoms' orbitals, made orthogonal by Löwdin's method, and our own script averages over energy, so counts and shares are approximate.", "A shell's centre is the mean energy of the middle 80% of its filled states, over all its element's atoms, and its marks are the means around their 10% and 90% points. Its count includes its share of the bonds, so a formally empty shell has one too.", "Energies are from the valence-band top, and states are counted down to −17 eV. A shell may have gaps between its marks, so its centre is a mean and needn't be a level. Weight in a distant band can pull a mark far out, and the centre too.", "The shares of the highest filled and the lowest empty state are means over any states that are degenerate with them. Those within 0.3 eV can differ, since a flatter band nearby can outweigh that state.", "The rest of the states lies in shells that aren't named, such as most elements' outer s, or in no orbital, as between the atoms. At the lowest empty state it is so large that the named shells are a poor description. Most metals' empty p shells aren't projected on, so their neighbours' counts and shares take in part of that weight.", "The empty d shell of Ba is projected on for the shares, and not for the counts.", "The d shell of Ba is wide enough to take in part of the neighbours' states, so its weight in the filled states can be too high.", "These states are calculated without spin–orbit coupling, which would split Ba 5p, Bi 6p and Se 4p.", "The remaining notes are on the crystal's structure and ground state.", "Without spin–orbit coupling, the gap in r²SCAN+rVV10 of a compound of Pb, Bi or Po can be far wider than the real one, as it is in PbTe and Bi₂Te₃.", "With spin–orbit coupling a gap in r²SCAN+rVV10 is usually too narrow, so it needn't be nearer the real one than the gap without."], "structure": {"cell": {"a": 4.224, "b": 18.726, "c": 13.491}, "sites": [["Ba", "4a", 0, 0.1154, 0], ["Ba", "4a", 0, 0.1285, 0.3563], ["Bi", "4a", 0, 0.2039, 0.6538], ["Al", "4a", 0, 0.4461, 0.2657], ["Se", "4a", 0, 0.0299, 0.6722], ["Se", "4a", 0, 0.2911, 0.0091], ["Se", "4a", 0, 0.321, 0.3117], ["Se", "4a", 0, 0.3488, 0.6764], ["Se", "4a", 0, 0.4944, 0.9188]], "relaxed_in": "r²SCAN+rVV10", "starting_structure": "a calculated one from the Alexandria database"}, "values": {"filled_shells": {"Ba 5p": {"electrons_per_atom": 6.0, "centre_eV": -12.22, "lower_mark_eV": -13.0, "upper_mark_eV": -11.3}, "Bi 6s": {"electrons_per_atom": 2.0, "centre_eV": -9.82, "lower_mark_eV": -13.1, "upper_mark_eV": -3.1}, "Bi 6p": {"electrons_per_atom": 2.3, "centre_eV": null, "lower_mark_eV": null, "upper_mark_eV": -1.8}, "Al 3p": {"electrons_per_atom": 1.7, "centre_eV": null, "lower_mark_eV": null, "upper_mark_eV": -1.7}, "Se 4p": {"electrons_per_atom": 4.9, "centre_eV": -1.68, "lower_mark_eV": -3.8, "upper_mark_eV": -0.5}}, "shares_within_0.3_eV_of_the_valence_band_top_percent": {"Se 4p": 82, "Bi 6s": 9, "Ba 5d": 4, "Bi 6p": 2, "Al 3p": 1, "the rest": 3}, "shares_within_0.3_eV_of_the_conduction_band_bottom_percent": {"Bi 6p": 37, "Se 4p": 16, "Al 3p": 12, "Ba 5d": 9, "the rest": 26}, "shares_of_the_highest_filled_state_percent": {"Se 4p": 80, "Bi 6s": 12, "Bi 6p": 2, "Ba 5d": 2, "Al 3p": 2, "the rest": 2}, "shares_of_the_lowest_empty_state_percent": {"Al 3p": 21, "Bi 6p": 17, "Se 4p": 11, "Ba 5d": 9, "the rest": 43}}, "ground_state": {"method": "r²SCAN+rVV10", "program": "our DFT code", "energy_above_hull_meV_per_atom": 0, "magnetic_order": "none"}, "notes_on_the_results": {"notes": ["Part of Bi 6p lies far down, among the s bands, which pull its lower mark down to −10.3 eV, and can pull its centre too, which comes out at −3.55 eV, so neither is given as a value.", "Part of Al 3p lies far down, among the s bands, which pull its lower mark down to −12.7 eV, and can pull its centre too, which comes out at −5.70 eV, so neither is given as a value.", "The highest energy at which Ba 5p holds most of the states is −12.01 eV, with no empty range between that and the next filled states."]}, "run_times": {"this_property": ["Our DFT code, r²SCAN+rVV10 single point with density of states, 2 runs (18 atoms, 108 k-points, 980-point k-mesh for the density of states): 3.3 to 3.7 min each on 16 vCPUs (AMD EPYC).", "Of these, the runs added for the analysis of the shells (methods run: r²SCAN+rVV10) used 52 vCPU-minutes.", "Of these, the runs added for the analysis of the band edges (methods run: r²SCAN+rVV10) used 59 vCPU-minutes.", "A calculation may also rest on runs that weren't added for it."]}}